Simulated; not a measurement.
{"fragment": "AlF", "formula": "AlF", "face": "Mo(111)", "about": "Part of a network of reactions for the thermal atomic layer deposition of Mo on itself. The slab was cut from the crystal at rev-vdW-DF2's lattice (a = 3.149 Å), and is 9.7 Å thick, with its lowest 50% of atoms held. In rev-vdW-DF2 its surface energy is 8% above that of the lowest face that was tried, (110). In rev-vdW-DF2's tests of this slab with Cl, CO and an adatom, a finer k-mesh than the energies' moved an energy of adsorption by up to 0.03 eV (1.5%), a wider cell (where the site was the same) by 0.010 eV (0.6%), and more held layers by 0.06 eV (3.7%), where the percentages are of those energies' mean size.", "method": "Plane-wave PAW DFT. rev-vdW-DF2 made the structures and vibrations, from starts that learned potentials proposed, and r²SCAN+rVV10, optB88-vdW and RPBE are single points on those structures. optB88-vdW is close kin to rev-vdW-DF2, so their agreement shows little, and RPBE has no dispersion, so it binds large fragments too weakly. A star marks what is adsorbed. Each fragment is alone in its cell on a clean face, where a film that grows is crowded and rough. Energies are electronic, with no zero-point energy unless they say so. The slab is Mo84, with its lowest 42 atoms held, in a cell of 1.20 nm² by 25 Å, with a dipole correction. Its k-mesh is 2×2 shifted for structures and 3×3 shifted for energies, which are extrapolated from a Gaussian smearing of 0.2 eV. Each energy had a search for lower electronic states. rev-vdW-DF2's also tested for a magnet, and the other methods have spin only where it found one. Free molecules and solids were relaxed in rev-vdW-DF2 too, in cells and meshes of their own, and each method has one cutoff for them and the slab. Atoms count as bonded within 1.22 times the sum of their covalent radii plus 0.1 Å, and hollows of different stacking aren't told apart. Wavenumbers are with the slab held still, so by the reduced mass the stretch of a bond to one of its atoms is too low, by up to about half where that atom is much the lighter.", "search": "The learned potential PET-MAD relaxed 40 starts, which were made by docking it at random sites. It then tried 16 changes to the lowest. Another learned potential relaxed 48 more starts. DFT relaxed 2 of the proposed structures.", "known_errors": ["Against 9 binding energies of H, O and small molecules on Ru, Rh and Ir, derived from measurements, the mean absolute error was 0.33 eV (29% of the mean size) in rev-vdW-DF2, 0.49 (43%) in r²SCAN+rVV10, 0.33 (29%) in optB88-vdW and 0.29 (25%) in RPBE. In rev-vdW-DF2, all of them were too strong. RPBE's error is mostly that of NH₃ and two alkanes, which it binds too weakly or not at all. In rev-vdW-DF2, 7 differences between them of over 0.2 eV (0.61 on average) were 25% off, and 100% had the right sign. So rev-vdW-DF2 missed our pass mark (0.2 eV and 25%, with differences under 50% off and 85% right in sign). Trends between faces are barely tested. No measured case had a halogen, a precursor or a large ligand, or was on Mo or a compound.", "In all 26 whole reactions that were checked against tabulated enthalpies (of metal halides, carbonyls and RuO₄), all four methods put the way from the gaseous precursor to the film too far uphill, by a mean 1.6 to 1.9 eV a molecule (47% to 57% of the mean size). Their spread doesn't show this error, and how it's shared among the steps is unknown.", "A random 75 early fragments were searched again, about three times as hard and from another seed. In rev-vdW-DF2 that found a state over 0.1 eV lower (3% of a mean formation energy) in 6 of them, by at most 0.8 eV. The larger ones among them had had about 50 to 65 starts on PET-MAD, where later ones have 112."], "adsorption_energy_eV": {"reaction": "AlF(g) → AlF*", "rev-vdW-DF2": -3.09, "r²SCAN+rVV10": -3.73, "optB88-vdW": -2.98, "RPBE": -2.71, "range": "1.02 eV, 33% of their mean size (0.75 eV without RPBE)", "signs": "agree"}, "formation_energy_eV": {"reaction": "Al(solid) + HF(g) → AlF* + 0.5 H2(g)", "rev-vdW-DF2": -3.03, "r²SCAN+rVV10": -3.28, "optB88-vdW": -3.13, "RPBE": -2.65, "range": "0.63 eV, 21% of their mean size (0.25 eV without RPBE)", "signs": "agree"}, "desorption": {"about": "Whole, by detailed balance with an ideal gas, assuming that every collision sticks with no barrier, on 15 sites a nm². It may react sooner. The adsorbate's atoms vibrate harmonically on a rigid slab, with imaginary modes and those under 50 cm⁻¹ raised to that, which understates the entropy of what is loosely bound.", "°C": [200, 300, 400], "rev-vdW-DF2_zero_point_change_on_adsorbing_eV": 0.04, "free_energy_of_adsorption_at_10_Pa_eV": {"rev-vdW-DF2": [-1.88, -1.64, -1.4], "r²SCAN+rVV10": [-2.52, -2.28, -2.04], "optB88-vdW": [-1.77, -1.53, -1.29], "RPBE": [-1.51, -1.26, -1.03]}, "log10_rate_constant_per_s": {"rev-vdW-DF2": [-16.0, -10.4, -6.5], "r²SCAN+rVV10": [-22.8, -16.0, -11.3], "optB88-vdW": [-14.8, -9.4, -5.7], "RPBE": [-12.0, -7.1, -3.7], "range": [10.8, 8.9, 7.6], "range_without_RPBE": [8.0, 6.6, 5.6]}}, "in_rev-vdW-DF2": {"bonded": "Al to 7 Mo; F to 1 Mo", "bonds_to_the_slab_Å": {"Al1–Mo(s)": [2.64, 2.78, 2.78, 2.83, 3.06, 3.1, 3.1], "F2–Mo(s)": [2.24]}, "own_bonds_Å": {"Al1–F2": 1.8}, "bader_charge_e": 0.06, "bader_charges_e": {"Al1": 0.94, "F2": -0.88}, "work_function_eV": {"clean": 4.27, "with_it": 4.44}, "d_band_centre_of_the_bonded_atoms_when_clean_eV": -0.17, "largest_move_of_a_slab_atom_Å": 0.15, "wavenumbers_cm-1": "117 158 163 221 244 535", "poses_and_their_eV_above_it_on_the_structures_mesh": [["Al to 7 Mo; F to 1 Mo", 0.0], ["Al to 7 Mo", 0.13]], "structure_Å": "Al1 0.00 0.00 1.05; F2 -1.00 -1.15 2.02; Mo(s) -0.03 -0.03 -1.59; Mo(s) -2.51 0.47 -0.70; Mo(s) 0.82 -2.42 -0.70; Mo(s) 1.66 1.91 -0.67; Mo(s) -0.89 2.42 0.02; Mo(s) 2.53 -0.52 0.02; Mo(s) -1.74 -2.01 0.09"}, "run_times": ["a search for a fragment's poses with the learned potential PET-MAD (86 atoms): 191 s on 16 vCPUs (Intel Xeon).", "relaxations with a learned potential, and not DFT (86 atoms): 8 s on one shared H100.", "rev-vdW-DF2 relaxation of a slab, 3 runs (84 to 86 atoms): 71 to 276 s each on 16 vCPUs (AMD EPYC, Intel Xeon).", "rev-vdW-DF2 single point on a slab, with a search for lower electronic states, 3 runs (84 to 86 atoms): 55 to 929 s each on 16 vCPUs (AMD EPYC, Intel Xeon).", "r²SCAN+rVV10 single point on a slab, with a search for lower electronic states, 2 runs (84 to 86 atoms): 183 to 377 s each on 16 vCPUs (AMD EPYC, Intel Xeon).", "optB88-vdW single point on a slab, with a search for lower electronic states, 2 runs (84 to 86 atoms): 81 to 117 s each on 16 vCPUs (Intel Xeon).", "RPBE single point on a slab, with a search for lower electronic states, 2 runs (84 to 86 atoms): 54 to 168 s each on 16 vCPUs (AMD EPYC, Intel Xeon).", "rev-vdW-DF2 force constants of an adsorbate by finite differences in the DFT code (86 atoms): 205 s on 16 vCPUs (AMD EPYC)."]}